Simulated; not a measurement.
{"material": "AlN with Ti on 4.17% of the cation sites and C on 4.17% of the anion sites, stress-free", "series": ["AlN with 2 X on cation sites and 2 C on anion sites, in a cell of 48 formula units, stress-free: the element X changes", "AlN with n Ti on cation sites and n C on anion sites, in a cell of 48 formula units, stress-free: the number n changes", "Wurtzites with 2 Ti on cation sites and 2 C on anion sites, in a cell of 48 formula units, stress-free: the host changes"], "method": "Plane-wave PAW DFT in our DFT code, with static nuclei, in a neutral periodic cell of 48 formula units, Al46Ti2C2N46. Structures were searched with the learned potential PET-MAD, which also proposed the steps, and relaxed on r²SCAN+rVV10's forces at the k-point (¼, ¼, ¼). Values in r²SCAN, PBEsol and LDA are each relaxed again in that functional, on its own lattice, and HSE06's are single points on the r²SCAN+rVV10 structures. Energies, gaps and charges are taken on four k-points that include Γ, after a search for lower electronic states, which also tries spin in the main method, and in the others if the gap is narrow. A gap is between the last filled and the first empty level there, a defect's included. The smooth cutoff is centred at 570 eV, or 510 eV in HSE06. The cell's size and c/a are free, and it keeps its hexagonal or cubic shape. The cations are in one fixed quasi-random arrangement. Coordinations are Hoppe's effective ones, with their weighted bond lengths. PET-MAD tried each compensating vacancy or guest anion on each site in turn, separately in each stress-free phase. The layered structure is the wurtzite's own cell, relaxed with each column's mean buckling held at zero, so it needn't be a minimum. Rock salt and zinc blende have a quasi-random arrangement of their own. Two cells' levels are lined up by the mean electrostatic potential at their N atoms. There is no vibrational, surface or interface energy.", "known_errors": ["The checks against measurements give mean differences, for r²SCAN+rVV10 unless another method is named. Our marks were set beforehand. A value's is in brackets, and changes between compositions or stresses have to be within 50% of their size, with 80% going the right way.", "The lattice constant a, against AlScN and GaScN films: 0.8% off on 13 values (mark 1%); the changes are 31% off; 9 of 9 go the right way. This met our marks.", "The ratio c/a, against AlScN, AlBN, GaScN and ZnMgO films: 0.9% off on 20 values (mark 1.5%); the changes are 33% off; 12 of 12 go the right way. This met our marks.", "The HSE06 gap, against AlScN, AlBN, AlYN and ZnMgO films: 12% off on 13 values (mark 10%); the changes are 39% off; 7 of 8 go the right way. This missed our marks.", "The dopant's share past which rock salt is lower than wurtzite, against where it first appears in films: 33% off on 4 values (mark 25%). This missed our marks. It's 49% against 35 to 40% in AlScN, 37% against 58% in ZnMgO, and 19% against 30% in AlCrN.", "Other dopants weren't checked, nor the effects of vacancies or strain.", "VASP's r²SCAN+rVV10 differs by 1% on 7 energies (of 339 meV per formula unit on average).", "In undoped crystals, on 33 energies (of 350 meV per formula unit on average), the differences from the RPA are 3% for r²SCAN+rVV10, 5% for r²SCAN, 9% for PBEsol, 6% for LDA and 4% for HSE06.", "A doped cell's stress-free phases are searched twice, the second time harder. So a lower form may remain.", "Another quasi-random arrangement of the dopants changed 36 energies between phases by 5% on average, and 27 meV per formula unit at most."], "energy_over_the_wurtzite_phase_meV_per_formula_unit": {"layered hexagonal (held flat)": {"r²SCAN+rVV10": 194.2, "r²SCAN": 204.3, "PBEsol": 160.7, "LDA": 156.7, "HSE06": 193.1, "methods_agree_on_the_sign": "yes"}, "rock salt": {"r²SCAN+rVV10": 281.6, "r²SCAN": 323.4, "PBEsol": 188.1, "LDA": 173.2, "HSE06": 272.8, "methods_agree_on_the_sign": "yes"}, "zinc blende": {"r²SCAN+rVV10": 50.1, "r²SCAN": 50.5, "PBEsol": 46.6, "LDA": 47.1, "HSE06": 54.5, "methods_agree_on_the_sign": "yes"}}, "lowest_of_these": {"r²SCAN+rVV10": "wurtzite", "r²SCAN": "wurtzite", "PBEsol": "wurtzite", "LDA": "wurtzite", "HSE06": "wurtzite"}, "changes": {"from": "AlN, stress-free", "the layered hexagonal (held flat) phase's energy over the wurtzite phase's, in meV per formula unit": {"r²SCAN+rVV10": -23.2, "r²SCAN": -23.1, "PBEsol": -24.0, "LDA": -24.5, "HSE06": -22.8, "methods_agree_on_the_sign": "yes"}, "the rock salt phase's energy over the wurtzite phase's, in meV per formula unit": {"r²SCAN+rVV10": -19.3, "r²SCAN": -18.8, "PBEsol": -20.6, "LDA": -20.8, "HSE06": -17.6, "methods_agree_on_the_sign": "yes"}, "the zinc blende phase's energy over the wurtzite phase's, in meV per formula unit": {"r²SCAN+rVV10": 2.2, "r²SCAN": 2.2, "PBEsol": 2.1, "LDA": 2.0, "HSE06": 2.2, "methods_agree_on_the_sign": "too close to tell"}, "the wurtzite phase's gap, in eV": {"r²SCAN+rVV10": -1.07, "r²SCAN": -1.08, "PBEsol": -0.75, "LDA": -1.06, "HSE06": -0.8, "methods_agree_on_the_sign": "yes"}, "the wurtzite phase's last filled and first empty levels, in eV": {"HSE06": [0.39, -0.41]}}, "phases": {"wurtzite": {"search": "PET-MAD relaxed 171 starts, of which 171 kept this phase, and r²SCAN+rVV10 refined 12.", "r²SCAN+rVV10": {"a_A": 3.122, "c_A": 4.972, "c_over_a": 1.592, "mean_u": 0.3828, "least_and_most_buckling_of_a_column_A": [0.56, 0.59], "volume_per_cation_site_A3": 20.99, "by_element": {"Al": {"coordination": 4.0, "bond_A": 1.895, "bader_charge_e": 2.5}, "Ti": {"coordination": 4.0, "bond_A": 1.939, "bader_charge_e": 1.95}, "N": {"coordination": 4.0, "bond_A": 1.895, "bader_charge_e": -2.47}, "C": {"coordination": 4.0, "bond_A": 1.927, "bader_charge_e": -2.59}}}, "r²SCAN": {"a_A": 3.126, "c_A": 4.979}, "PBEsol": {"a_A": 3.131, "c_A": 4.98}, "LDA": {"a_A": 3.106, "c_A": 4.941}, "gap_eV": {"r²SCAN+rVV10": 3.82, "r²SCAN": 3.82, "PBEsol": 3.36, "LDA": 3.36, "HSE06": 4.83}, "lowest_sites_found": [{"what": "C", "bonded_sites": ["Al", "Al", "Al", "Ti"], "nearest_dopant_A": 1.9}, {"what": "C", "bonded_sites": ["Al", "Al", "Al", "Ti"], "nearest_dopant_A": 1.9}]}, "layered hexagonal (held flat)": {"r²SCAN+rVV10": {"a_A": 3.302, "c_A": 4.157, "c_over_a": 1.259, "mean_u": 0.5, "least_and_most_buckling_of_a_column_A": [0.0, 0.0], "volume_per_cation_site_A3": 19.62, "by_element": {"Al": {"coordination": 4.7, "bond_A": 1.95, "bader_charge_e": 2.52}, "Ti": {"coordination": 4.8, "bond_A": 1.998, "bader_charge_e": 2.02}, "N": {"coordination": 4.7, "bond_A": 1.951, "bader_charge_e": -2.49}, "C": {"coordination": 5.0, "bond_A": 1.966, "bader_charge_e": -2.84}}}, "r²SCAN": {"a_A": 3.305, "c_A": 4.163}, "PBEsol": {"a_A": 3.313, "c_A": 4.162}, "LDA": {"a_A": 3.288, "c_A": 4.121}, "gap_eV": {"r²SCAN+rVV10": 2.52, "r²SCAN": 2.52, "PBEsol": 2.15, "LDA": 2.15, "HSE06": 3.49}, "last_filled_and_first_empty_levels'_shifts_from_the_wurtzite_phase_eV": {"HSE06": [1.06, -0.28]}}, "rock salt": {"search": "PET-MAD relaxed 171 starts, of which 171 kept this phase, and r²SCAN+rVV10 refined 6.", "r²SCAN+rVV10": {"a_A": 4.054, "volume_per_cation_site_A3": 16.66, "by_element": {"Al": {"coordination": 6.0, "bond_A": 2.025, "bader_charge_e": 2.54}, "Ti": {"coordination": 5.7, "bond_A": 2.05, "bader_charge_e": 2.02}, "N": {"coordination": 6.0, "bond_A": 2.026, "bader_charge_e": -2.51}, "C": {"coordination": 5.9, "bond_A": 2.02, "bader_charge_e": -2.74}}}, "r²SCAN": {"a_A": 4.059}, "PBEsol": {"a_A": 4.064}, "LDA": {"a_A": 4.029}, "gap_eV": {"r²SCAN+rVV10": 2.34, "r²SCAN": 2.35, "PBEsol": 1.95, "LDA": 1.94, "HSE06": 3.28}, "last_filled_and_first_empty_levels'_shifts_from_the_wurtzite_phase_eV": {"HSE06": [0.85, -0.71]}, "lowest_sites_found": [{"what": "C", "bonded_sites": ["Al", "Al", "Al", "Al", "Al", "Ti"], "nearest_dopant_A": 2.0}, {"what": "C", "bonded_sites": ["Al", "Al", "Al", "Al", "Al", "Ti"], "nearest_dopant_A": 2.0}]}, "zinc blende": {"search": "PET-MAD relaxed 171 starts, of which 171 kept this phase, and r²SCAN+rVV10 refined 8.", "r²SCAN+rVV10": {"a_A": 4.383, "volume_per_cation_site_A3": 21.05, "by_element": {"Al": {"coordination": 4.0, "bond_A": 1.896, "bader_charge_e": 2.49}, "Ti": {"coordination": 4.0, "bond_A": 1.938, "bader_charge_e": 1.92}, "C": {"coordination": 4.0, "bond_A": 1.933, "bader_charge_e": -2.55}, "N": {"coordination": 4.0, "bond_A": 1.896, "bader_charge_e": -2.46}}}, "r²SCAN": {"a_A": 4.388}, "PBEsol": {"a_A": 4.393}, "LDA": {"a_A": 4.358}, "gap_eV": {"r²SCAN+rVV10": 3.29, "r²SCAN": 3.33, "PBEsol": 2.72, "LDA": 2.73, "HSE06": 3.92}, "last_filled_and_first_empty_levels'_shifts_from_the_wurtzite_phase_eV": {"HSE06": [-0.04, -0.96]}, "lowest_sites_found": [{"what": "C", "bonded_sites": ["Al", "Al", "Al", "Ti"], "nearest_dopant_A": 1.9}, {"what": "C", "bonded_sites": ["Al", "Al", "Al", "Ti"], "nearest_dopant_A": 1.9}]}}, "r²SCAN+rVV10_structure_of_the_wurtzite_phase": {"cell_A": [[9.367, 0.0, 0.0], [0.0, 10.816, 0.0], [0.0, 0.0, 9.944]], "fractional_positions": {"Al": "0.9999 0.0005 0.0001; 0.1661 0.2511 0.0001; 0.0008 0.1669 0.2508; 0.1664 0.4173 0.2510; 0.9988 0.0010 0.5024; 0.1650 0.2533 0.5020; 0.0008 0.1666 0.7507; 0.1661 0.4185 0.7509; 0.9997 0.4998 0.0008; 0.1663 0.7492 0.9999; 0.0020 0.6662 0.2518; 0.1651 0.9159 0.2463; 0.9988 0.5000 0.5008; 0.1652 0.7480 0.5025; 0.9993 0.6655 0.7508; 0.1640 0.9151 0.7508; 0.3329 0.0005 0.9963; 0.5003 0.2503 0.0000; 0.3325 0.1685 0.2465; 0.4986 0.4145 0.2517; 0.5012 0.2509 0.5022; 0.3330 0.1700 0.7506; 0.5000 0.4175 0.7505; 0.3333 0.5002 0.0006; 0.4989 0.7502 0.9960; 0.3310 0.6664 0.2518; 0.4998 0.9185 0.2471; 0.3337 0.5004 0.5007; 0.4989 0.7489 0.5016; 0.3328 0.6670 0.7502; 0.5023 0.9159 0.7501; 0.6672 0.0003 0.0002; 0.8336 0.2493 0.0004; 0.6668 0.1666 0.2508; 0.8351 0.4138 0.2518; 0.6690 0.9998 0.5017; 0.8339 0.2483 0.5015; 0.6663 0.1663 0.7505; 0.8339 0.4151 0.7504; 0.6671 0.4981 0.9967; 0.8349 0.7508 0.9968; 0.8348 0.9193 0.2515; 0.6675 0.4968 0.5007; 0.8359 0.7514 0.5006; 0.6679 0.6656 0.7474; 0.8336 0.9169 0.7509", "Ti": "0.3320 0.0010 0.4958; 0.6670 0.6662 0.2449", "N": "0.0002 0.0014 0.1910; 0.1657 0.2514 0.1912; 0.0014 0.1666 0.4422; 0.1661 0.4184 0.4417; 0.9981 0.0001 0.6925; 0.1653 0.2534 0.6924; 0.0004 0.1668 0.9417; 0.1665 0.4177 0.9423; 0.9993 0.5001 0.1922; 0.1665 0.7491 0.1909; 0.0015 0.6660 0.4419; 0.1603 0.9133 0.4382; 0.9990 0.4998 0.6918; 0.1646 0.7478 0.6927; 0.0000 0.6657 0.9417; 0.1650 0.9156 0.9435; 0.3322 0.0010 0.1914; 0.5004 0.2493 0.1911; 0.3325 0.1736 0.4384; 0.4992 0.4151 0.4420; 0.5012 0.2522 0.6925; 0.3330 0.1687 0.9432; 0.4993 0.4168 0.9416; 0.3337 0.5001 0.1923; 0.4937 0.7525 0.1879; 0.3309 0.6674 0.4424; 0.5041 0.9160 0.4385; 0.3333 0.5005 0.6917; 0.5006 0.7484 0.6936; 0.3327 0.6662 0.9412; 0.5015 0.9168 0.9428; 0.6674 0.0002 0.1915; 0.8339 0.2485 0.1918; 0.6664 0.1661 0.4422; 0.8347 0.4131 0.4422; 0.6691 0.9997 0.6920; 0.8336 0.2488 0.6922; 0.6667 0.1667 0.9419; 0.8343 0.4156 0.9416; 0.6670 0.4930 0.1885; 0.8396 0.7536 0.1886; 0.8352 0.9189 0.4417; 0.6677 0.4980 0.6933; 0.8348 0.7507 0.6933; 0.6673 0.6661 0.9425; 0.8335 0.9174 0.9418", "C": "0.3328 0.0005 0.6874; 0.6677 0.6657 0.4362"}}, "run_times": ["one phase's search with PET-MAD, and its r²SCAN+rVV10 relaxations in our DFT code, 6 runs (96 atoms): 280 to 1,528 s each on 8 vCPUs (AMD EPYC, Intel Xeon).", "one route's r²SCAN+rVV10 relaxations and elastic bands in our DFT code, with starts and steps from PET-MAD (96 atoms): 420 s on 8 vCPUs (AMD EPYC).", "r²SCAN+rVV10 single points in our DFT code, with a search for lower electronic states and Bader charges (96 atoms): 459 s on 8 vCPUs (AMD EPYC).", "the phases, bands and saddle relaxed again in r²SCAN, in our DFT code, with steps from PET-MAD (96 atoms): 466 s on 8 vCPUs (Intel Xeon).", "r²SCAN single points in our DFT code, with a search for lower electronic states (96 atoms): 358 s on 8 vCPUs (Intel Xeon).", "the phases, bands and saddle relaxed again in PBEsol, in our DFT code, with steps from PET-MAD (96 atoms): 284 s on 8 vCPUs (AMD EPYC).", "PBEsol single points in our DFT code, with a search for lower electronic states (96 atoms): 120 s on 8 vCPUs (Intel Xeon).", "the phases, bands and saddle relaxed again in LDA, in our DFT code, with steps from PET-MAD (96 atoms): 225 s on 8 vCPUs (AMD EPYC).", "LDA single points in our DFT code, with a search for lower electronic states (96 atoms): 275 s on 8 vCPUs (Intel Xeon).", "HSE06 single points in our DFT code, with a search for lower electronic states (96 atoms): 34 s on one H100."]}